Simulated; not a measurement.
{"formula": "AgGeNbO5", "space_group": "C2/c", "property": "band gap", "method": {"name": "HSE06, without phonons or spin–orbit coupling, but for the values that name the coupling", "program": "dft", "known_error": "In our tests on 25 oxides of early transition metals to which it gave 2 to 4 eV, HSE06 missed the measured gap, mostly an edge of absorption, by 0.4 eV on average, and was usually too wide."}, "notes": ["HSE06's band edges were sought on its k-mesh, at points where the ground state's bands lie at or near their edges, and where its own levels pointed to a narrower gap. So a place that symmetry doesn't fix is usually taken from those bands, and is only rough.", "Coordinates of k are in the reciprocal axes of the conventional cell."], "structure": {"cell": {"a": 6.872, "b": 9.044, "c": 7.458, "beta": 114.95}, "sites": [["Ag", "4e", 0, 0.3287, 0.25], ["Ge", "4e", 0, 0.6853, 0.25], ["Nb", "4a", 0, 0, 0], ["O", "4e", 0, 0.0629, 0.25], ["O", "8f", 0.0988, 0.2029, 0.6147], ["O", "8f", 0.1987, 0.4327, 0.9109]], "relaxed_in": "r²SCAN", "starting_structure": "a calculated one from the Alexandria database"}, "values": {"band_gap_eV": 3.28, "gap_type": "indirect", "valence_top_at": "near k = (0.34, 0, 0.01)", "conduction_bottom_at": "Γ", "least_direct_gap_eV": 3.39, "least_direct_gap_at": "near k = (0, 0.12, 0)", "band_gap_with_spin_orbit_eV": 3.22}, "ground_state": {"method": "r²SCAN", "program": "dft", "energy_above_hull_meV_per_atom": 25, "band_gap_eV": 2.11, "magnetic_order": "none"}, "notes_on_the_results": {"notes": ["The gap with spin–orbit coupling is HSE06's, less the 0.06 eV that the coupling takes from the gap in r²SCAN on this structure."]}, "run_times": {"this_property": ["HSE06 single point with band energies (16 atoms, 45 k-points, bands at 8 k-points): 25 s on 16 vCPUs (AMD EPYC).", "r²SCAN+SOC single point with band energies (16 atoms, 45 k-points, with a search for the band edges over many further k-points): 16 s on 16 vCPUs (AMD EPYC).", "Together these used 11 vCPU-minutes.", "Of these, the runs added for a study of the band edges with spin–orbit coupling (methods run: r²SCAN+SOC) used 4.3 vCPU-minutes.", "A calculation may also rest on runs that weren't added for it."]}}